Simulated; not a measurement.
{"formula": "Tm2Os3Ga10", "space_group": "P4/mbm", "property": "plasma frequency and Fermi velocity", "method": {"name": "r²SCAN", "program": "Our DFT code and BoltzTraP2 26.3.1", "known_error": "In our tests on 28 metals, its plasma frequencies missed the measured ones by 13% in the median and were mostly too high, most of all in the magnets Fe and FeSn, at 1.7 and 2.6 times the measured."}, "notes": ["BoltzTraP2 interpolated the bands from 58 irreducible k-points. The sums over the Fermi surface are at 300 K, without spin–orbit coupling. The plasma frequency is Drude's, unscreened. All electrons are taken to have one mean free path λ, which isn't calculated. Correlations that make electrons heavier are left out.", "The remaining notes are on the crystal's structure and ground state.", "Tm is calculated as trivalent, with its 4f electrons held in the core, so their moment and levels are left out. Its PAW file is pslibrary's, regenerated with an added f projector that was set by agreement with VASP.", "The ground state's values with spin–orbit coupling are our DFT code's without it, plus the changes that VASP finds in r²SCAN, since our DFT code can't add it with our PAW files that hold 4f electrons in the core."], "values": {"plasma_frequency_eV": 1.34, "rms_fermi_velocity_1e5_m_per_s": 2.46, "resistivity_times_mean_free_path_1e-16_ohm_m2": 75.2, "lowest_plasma_frequency_eV": 1.32, "highest_plasma_frequency_eV": 1.34, "resistivity_times_mean_free_path_along_best_axis_1e-16_ohm_m2": 74.0, "resistivity_times_mean_free_path_along_worst_axis_1e-16_ohm_m2": 75.8}, "structure": {"cell": {"a": 8.804, "c": 6.329}, "sites": [["Tm", "4g", 0.1831, 0.6831, 0], ["Os", "2a", 0, 0, 0], ["Os", "4h", 0.1786, 0.6786, 0.5], ["Ga", "4f", 0, 0.5, 0.2826], ["Ga", "16l", 0.061, 0.2071, 0.2929]], "relaxed_in": "r²SCAN", "starting_structure": "a calculated one from the Materials Project"}, "ground_state": {"method": "r²SCAN", "program": "our DFT code", "energy_above_hull_meV_per_atom": 0, "magnetic_order_without_4f_moments": "none"}, "notes_on_the_results": {"notes": ["The plasma frequency is 1.34 eV in the ab plane and 1.32 along c, with a root mean square of 1.34. On their own k-mesh, these sums have 0.19 states per eV and atom at the Fermi level.", "The resistivity times λ is 75.8 × 10⁻¹⁶ Ω m² in the ab plane and 74.0 along c, with a harmonic mean of 75.2."]}, "run_times": {"this_property": ["Our DFT code, r²SCAN single point with band energies, 3 runs (30 atoms, 175 k-points): from 24 s (bands at 26 k-points) to 2.2 min (bands at 320 k-points) on 16 vCPUs (AMD EPYC), summing to 3.0 min.", "BoltzTraP2, band interpolation and Boltzmann transport, 2 runs (30 atoms, 7 bands): 2 s (26 irreducible k-points) and 3 s (58 irreducible k-points) on 4 vCPUs (AMD EPYC).", "Together these used 49 vCPU-minutes."]}}